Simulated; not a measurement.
{"formula": "CsYZnSe3", "space_group": "Cmcm", "property": "dielectric response", "method": {"name": "r²SCAN perturbation theory for the field, and r²SCAN+rVV10 finite displacements for the vibrations, at 0 K", "program": "dft", "known_error": "In our tests against measurements, in r²SCAN, electronic permittivities of main-group and closed-shell compounds were typically 4% too high (65 crystals), and static ones under 20 were 4% off (85, mostly measured at room temperature)."}, "notes": ["The indices and the reflectance, at normal incidence, hold well below the gap and above the vibrations, and the polarisability is by Clausius and Mossotti's relation. A single permittivity is a mean over directions, and the single index and the reflectance follow from the mean electronic permittivity. The principal indices are listed lowest first, and the birefringence is their spread.", "Tensors have x along a and y in the plane of a and b, and a Born tensor is that of the atom at its site's listed position, with a row for each direction of the field. An element's sites are numbered in the structure's order.", "The listed frequencies are harmonic, at Γ and transverse, with each degenerate set given once. Stability away from Γ wasn't calculated.", "The remaining notes are on the crystal's structure and ground state.", "The gap in r²SCAN+rVV10 is typically 20 to 30% too narrow, by our tests."], "values": {"static_permittivity": 10.2, "electronic_permittivity": 5.04, "ionic_permittivity": 5.19, "refractive_index": 2.24, "principal_refractive_indices": [2.04, 2.336, 2.343], "birefringence": 0.304, "reflectance_below_the_gap": 0.147, "electronic_polarisability_Å3_per_formula_unit": 24.3, "static_permittivity_tensor": [[12.1, 0, 0], [0, 6.67, 0], [0, 0, 11.9]], "electronic_permittivity_tensor": [[5.46, 0, 0], [0, 4.16, 0], [0, 0, 5.49]], "born_charges_e": [{"site": "Cs", "mean": 1.42, "tensor": [[1.12, 0, 0], [0, 1.9, 0], [0, 0, 1.24]]}, {"site": "Y", "mean": 3.47, "tensor": [[4.28, 0, 0], [0, 1.72, 0.39], [0, 0.53, 4.4]]}, {"site": "Zn", "mean": 1.55, "tensor": [[1.96, 0, 0], [0, 0.82, 0], [0, 0, 1.87]]}, {"site": "Se1", "mean": -2.21, "tensor": [[-2.31, 0, 0], [0, -1.18, 0], [0, 0, -3.15]]}, {"site": "Se2", "mean": -2.11, "tensor": [[-2.52, 0, 0], [0, -1.63, 0.07], [0, 0.17, -2.18]]}], "infrared_active_frequencies_cm-1": [39, 60, 68, 81, 85, 88, 110, 136, 148, 154, 168, 171, 188, 207, 231, 240], "permittivity_that_each_adds": [0.19, 0.11, 0.21, 0.62, 0.0, 0.0, 0.34, 0.0, 2.01, 0.08, 0.01, 1.08, 0.3, 0.09, 0.12, 0.03], "other_optical_frequencies_cm-1": [47, 51, 51, 61, 77, 80, 85, 126, 129, 146, 150, 151, 157, 168, 188, 197, 235], "highest_polar_longitudinal_frequency_cm-1": 250}, "structure": {"cell": {"a": 4.129, "b": 15.784, "c": 10.908}, "sites": [["Cs", "4c", 0, 0.2589, 0.25], ["Y", "4a", 0, 0, 0], ["Zn", "4c", 0, 0.5409, 0.25], ["Se", "4c", 0, 0.946, 0.25], ["Se", "8f", 0, 0.3807, 0.5587]], "relaxed_in": "r²SCAN+rVV10", "starting_structure": "a measured one from the Crystallography Open Database"}, "ground_state": {"method": "r²SCAN+rVV10", "program": "dft", "energy_above_hull_meV_per_atom": 0, "magnetic_order": "none"}, "notes_on_the_results": {"notes": ["Of the 5.19 that the ions add to the mean permittivity, 2.01 comes from the vibration at 148 cm⁻¹ (kinetic energy 44% Se, 35% Y and 21% Zn), 1.08 from that at 171 cm⁻¹ (46% Y, 36% Se and 18% Zn) and 0.62 from that at 81 cm⁻¹ (74% Cs and 18% Se). The lowest vibration that adds 0.1 or more is at 39 cm⁻¹ (46% Cs, 31% Se and 19% Y), and adds 0.19. The polar vibrations' mean frequency, weighted by what each adds and taken over inverse squares, is 105 cm⁻¹.", "The lowest optical vibration's kinetic energy is 46% Cs, 31% Se and 19% Y, and the highest one's 49% Zn, 35% Se and 17% Y.", "The structure's symmetry forbids piezoelectricity."]}, "run_times": {"this_property": ["r²SCAN+rVV10 finite-difference Γ-point phonons with their ground state (12 atoms, 81 k-points): 84 s on 16 vCPUs (AMD EPYC).", "r²SCAN DFPT permittivity and Born charges with their ground state (12 atoms, 81 k-points, further k-points of its own for the field's response): 76 s on 16 vCPUs (Intel Xeon).", "Together these used 43 vCPU-minutes."]}}